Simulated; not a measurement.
{"material": "Sb(0001) on YF₃(111) (β-YF₃ structure)", "family": "metal films on oxides and halides", "design": {"metal": "Sb(0001)", "substrate": "YF3(111)"}, "interface": "Sb(0001) on YF₃(111) (β-YF₃ structure)", "metal_structure": "α-arsenic", "model": "A clean film on a clean face, at 0 K. It is strained to a common cell with at least six of its atoms to a layer, and never to a smaller one or a multiple of that, even where the two lattices match, so it usually meets the face at many different sites. The work of adhesion is the work to part them, or twice the metal's surface energy if that is less. The contact angle follows from it by the Young–Dupré equation.", "method": "r²SCAN+rVV10 with PAW at 450 eV, in the DFT code. The learned potential PET-MAD searched for the face's reconstruction and the film's placing, and DFT relaxed the lowest that it found, with the ceramic's lower half held and the film's outer layers rigid. There is no dipole correction. Each material's crystal and surface energy, and an insulator's band edges, were calculated once beforehand, and aren't among this design's timed runs.", "check_against_measurements": {"summary": "The work of adhesion was compared with published wetting, mostly read at second hand (Harding 1970, Ogino 1973, Li 1992, Gladkikh 2015, and others). Nearly all is of liquid drops, whose works were divided by 0.78, the median ratio of the liquids' measured tensions to the calculated surface energies. On 46 pairs, changes were 0.73 J/m² off, against 0.84 for predicting none, but changes of substrate alone were no better than predicting none, and Fe, Co and Ni on silica came out about 1 J/m² too low. So the least change is supported only for a change of metal. A single contact angle, fitted to all pairs, does better, at 0.60. Pairs that reacted in the laboratory were left out, though some are allowed here, such as Ti on MgO. The angle was not scored, and the height and the barrier are unchecked. Three pairs that were found later, on Y₂O₃ and BaTiO₃, were missed by 0.4 to 0.6 J/m², and leave those figures nearly as they are. Only 16 of the listed crystals were compared, so the rest are unchecked, as are films of Sb, Bi and compounds.", "properties": {"work of adhesion": {"bar": "missed, with an error in a change of 0.73 J/m² where at most 0.45 was allowed, and 73% of signs right where 80% were needed", "least_change_taken_as_resolved": "0.8 J/m²"}}, "failed": {"a work of adhesion's change between two substrates": "an error in a change of 0.68 J/m², against a bar of 0.45 and 0.60 for predicting no change"}}, "work_of_adhesion_J_per_m2": 0.27, "work_to_part_J_per_m2": 0.27, "work_to_part_before_sides_relax_J_per_m2": 0.29, "work_to_part_by_PET_MAD_J_per_m2": 0.17, "given_back_as_sides_relax_J_per_m2": {"film": 0.01, "ceramic": 0.01}, "contact_angle_degrees": 95, "metal_surface_energy_J_per_m2": 0.3, "ceramic_surface_energy_mean_of_both_faces_J_per_m2": 0.97, "first_layer_above_highest_ceramic_atom_angstrom": 2.29, "first_layer_to_nearest_ceramic_atom": {"Sb–F": {"least_angstrom": 2.9, "mean_angstrom": 3.28, "film_atoms": 7, "film_atoms_near_the_least": 2, "near_means_within_angstrom": 0.35}, "Sb–Y": {"least_angstrom": 3.55, "mean_angstrom": 4.16, "film_atoms": 7, "film_atoms_near_the_least": 1, "near_means_within_angstrom": 0.35}}, "in_the_top_angstrom_of_a_cell_of_the_bare_face": "4 F", "area_angstrom2": 119.0, "film_principal_strains": [0.0595, -0.0104], "angle_as_laid_between_film_shortest_in_plane_bond_and_face_shortest_repeat_degrees": 28.9, "k_mesh": [4, 2, 1], "electron_barrier_with_HSE06_edges_eV": 4.58, "ceramic_HSE06_gap_on_its_mesh_eV": 10.32, "barrier_range_over_the_middle_atoms_eV": 0.65, "barrier_definition": "The bulk's HSE06 conduction edge, lined up on the electrostatic potential at the slab's middle atoms, less the slab's r²SCAN+rVV10 Fermi level. The range is the span of those atoms' line-ups. That span is between single sites of a thin, relaxed slab, and isn't the mean's error. In 173 test designs the innermost atoms alone moved the mean by at most about 0.25 eV.", "bulk_HSE06_and_r2SCAN_edges_seconds_on_16_CPUs": 31, "crystals": ["YF₃ is indexed in Pnma, with a = 6.364 Å, b = 6.838 Å, c = 4.347 Å, as DFT relaxed it. It started from the Crystallography Open Database's entry 4124705, which PET-MAD relaxed first.", "Sb is indexed in R-3m, with a = 4.328 Å, c = 11.344 Å, as DFT relaxed it. It started from the Crystallography Open Database's entry 9009655, which PET-MAD relaxed first."], "structure_relaxed_by_PET_MAD": {"cell_angstrom": [[7.707, 0.0, 0.0], [-2.804, 15.446, 0.0], [0.0, 0.0, 31.923]], "elements": ["F", "F", "F", "F", "F", "F", "F", "F", "Y", "Y", "F", "F", "F", "F", "Y", "Y", "Y", "Y", "F", "F", "F", "F", "Y", "Y", "F", "F", "F", "F", "F", "F", "F", "F", "F", "F", "F", "F", "F", "F", "F", "F", "Y", "Y", "F", "F", "F", "F", "Y", "Y", "Y", "Y", "F", "F", "F", "F", "Y", "Y", "F", "F", "F", "F", "F", "F", "F", "F", "F", "F", "F", "F", "F", "F", "F", "F", "Y", "Y", "F", "F", "F", "F", "Y", "Y", "Y", "Y", "F", "F", "F", "F", "Y", "Y", "F", "F", "F", "F", "F", "F", "F", "F", "Sb", "Sb", "Sb", "Sb", "Sb", "Sb", "Sb", "Sb", "Sb", "Sb", "Sb", "Sb", "Sb", "Sb", "Sb", "Sb", "Sb", "Sb", "Sb", "Sb", "Sb", "Sb", "Sb", "Sb", "Sb", "Sb", "Sb", "Sb", "Sb", "Sb", "Sb", "Sb", "Sb", "Sb", "Sb", "Sb", "Sb", "Sb", "Sb", "Sb", "Sb", "Sb"], "positions_angstrom": [[-0.987, 6.795, 5.5], [1.465, 14.518, 5.5], [1.054, 1.328, 5.818], [3.506, 9.052, 5.818], [6.737, 3.662, 6.091], [1.482, 11.386, 6.091], [4.523, 5.338, 6.112], [-0.733, 13.062, 6.112], [4.762, 7.451, 6.529], [-0.494, 15.174, 6.529], [2.615, 3.462, 6.693], [5.067, 11.185, 6.693], [4.141, 1.261, 6.56], [-1.115, 8.984, 6.56], [0.454, 7.324, 7.004], [2.905, 15.047, 7.004], [4.776, 3.373, 7.166], [-0.479, 11.096, 7.166], [6.476, 1.601, 7.388], [1.22, 9.324, 7.388], [2.681, 6.955, 7.369], [-2.574, 14.678, 7.369], [0.62, 2.959, 7.475], [3.072, 10.682, 7.475], [0.86, 5.274, 7.773], [3.312, 12.997, 7.773], [6.22, 6.739, 8.098], [0.965, 14.462, 8.098], [2.011, 1.221, 8.188], [4.463, 8.944, 8.188], [6.459, 3.982, 8.595], [1.204, 11.705, 8.595], [4.11, 4.926, 8.676], [-1.146, 12.649, 8.676], [0.817, 7.484, 9.17], [3.269, 15.207, 9.17], [4.42, 2.166, 9.217], [-0.836, 9.89, 9.217], [1.962, 3.548, 9.325], [4.414, 11.272, 9.325], [2.243, 5.787, 9.659], [4.695, 13.51, 9.659], [0.08, 1.859, 9.786], [2.531, 9.582, 9.786], [4.093, 7.111, 9.885], [-1.162, 14.834, 9.885], [5.788, 5.578, 10.058], [0.533, 13.301, 10.058], [2.259, 1.569, 10.39], [4.704, 9.295, 10.391], [-1.285, 7.765, 10.637], [1.175, 15.484, 10.633], [0.271, 5.313, 10.622], [2.724, 13.034, 10.627], [5.83, 1.416, 10.778], [0.568, 9.145, 10.776], [6.121, 3.603, 11.184], [0.859, 11.331, 11.186], [3.64, 4.954, 11.278], [-1.628, 12.674, 11.296], [1.93, 7.386, 11.332], [4.384, 15.099, 11.337], [3.951, 2.234, 11.8], [-1.317, 9.955, 11.814], [1.559, 3.147, 11.909], [4.001, 10.866, 11.919], [6.08, 5.894, 12.325], [0.821, 13.63, 12.338], [1.837, 0.387, 12.413], [4.264, 8.125, 12.42], [7.156, 1.854, 12.744], [1.879, 9.582, 12.748], [-0.311, 4.14, 13.079], [2.129, 11.879, 13.092], [5.389, 0.142, 13.362], [0.1, 7.86, 13.323], [1.53, 5.511, 13.108], [4.004, 13.213, 13.141], [3.254, 3.772, 13.305], [-2.02, 11.485, 13.324], [2.298, 7.52, 13.485], [4.79, 15.232, 13.489], [3.892, 5.887, 13.9], [-1.353, 13.594, 13.971], [5.399, 3.648, 13.842], [0.124, 11.357, 13.842], [5.726, 7.38, 13.967], [0.491, 15.138, 14.006], [3.46, 1.84, 14.371], [-1.801, 9.514, 14.418], [1.307, 3.49, 14.477], [3.73, 11.166, 14.487], [-0.834, 5.702, 14.77], [1.651, 13.428, 14.758], [1.3, 0.383, 15.022], [3.716, 8.022, 15.068], [7.885, 2.865, 17.277], [11.605, 0.609, 17.416], [8.268, 7.343, 17.318], [11.917, 5.052, 17.327], [8.517, 11.697, 17.352], [12.233, 9.57, 17.323], [4.773, 13.908, 17.371], [13.076, 2.843, 18.798], [9.014, 0.639, 18.793], [5.662, 7.276, 18.742], [9.344, 5.035, 18.74], [5.973, 11.686, 18.834], [9.683, 9.473, 18.819], [9.946, 13.829, 18.851], [10.484, 2.72, 21.132], [6.481, 0.514, 21.132], [10.784, 7.134, 21.132], [6.78, 4.927, 21.132], [11.084, 11.547, 21.132], [7.08, 9.34, 21.132], [7.38, 13.753, 21.132], [7.915, 2.72, 22.642], [11.619, 0.514, 22.642], [8.215, 7.134, 22.642], [11.919, 4.927, 22.642], [8.515, 11.547, 22.642], [12.218, 9.34, 22.642], [4.811, 13.754, 22.642], [13.053, 2.72, 24.913], [9.05, 0.514, 24.913], [5.646, 7.134, 24.913], [9.35, 4.927, 24.913], [5.946, 11.547, 24.913], [9.65, 9.34, 24.913], [9.949, 13.754, 24.913], [10.484, 2.72, 26.423], [6.481, 0.514, 26.423], [10.784, 7.134, 26.423], [6.78, 4.927, 26.423], [11.084, 11.547, 26.423], [7.08, 9.34, 26.423], [7.38, 13.753, 26.423]]}, "structure_relaxed_by_DFT": {"cell_angstrom": [[7.707, 0.0, 0.0], [-2.804, 15.446, 0.0], [0.0, 0.0, 31.923]], "elements": ["F", "F", "F", "F", "F", "F", "F", "F", "Y", "Y", "F", "F", "F", "F", "Y", "Y", "Y", "Y", "F", "F", "F", "F", "Y", "Y", "F", "F", "F", "F", "F", "F", "F", "F", "F", "F", "F", "F", "F", "F", "F", "F", "Y", "Y", "F", "F", "F", "F", "Y", "Y", "Y", "Y", "F", "F", "F", "F", "Y", "Y", "F", "F", "F", "F", "F", "F", "F", "F", "F", "F", "F", "F", "F", "F", "F", "F", "Y", "Y", "F", "F", "F", "F", "Y", "Y", "Y", "Y", "F", "F", "F", "F", "Y", "Y", "F", "F", "F", "F", "F", "F", "F", "F", "Sb", "Sb", "Sb", "Sb", "Sb", "Sb", "Sb", "Sb", "Sb", "Sb", "Sb", "Sb", "Sb", "Sb", "Sb", "Sb", "Sb", "Sb", "Sb", "Sb", "Sb", "Sb", "Sb", "Sb", "Sb", "Sb", "Sb", "Sb", "Sb", "Sb", "Sb", "Sb", "Sb", "Sb", "Sb", "Sb", "Sb", "Sb", "Sb", "Sb", "Sb", "Sb"], "positions_angstrom": [[-0.987, 6.795, 5.5], [1.465, 14.518, 5.5], [1.054, 1.328, 5.818], [3.506, 9.052, 5.818], [6.737, 3.662, 6.091], [1.482, 11.386, 6.091], [4.523, 5.338, 6.112], [-0.733, 13.062, 6.112], [4.762, 7.451, 6.529], [-0.494, 15.174, 6.529], [2.615, 3.462, 6.693], [5.067, 11.185, 6.693], [4.141, 1.261, 6.56], [-1.115, 8.984, 6.56], [0.454, 7.324, 7.004], [2.905, 15.047, 7.004], [4.776, 3.373, 7.166], [-0.479, 11.096, 7.166], [6.476, 1.601, 7.388], [1.22, 9.324, 7.388], [2.681, 6.955, 7.369], [-2.574, 14.678, 7.369], [0.62, 2.959, 7.475], [3.072, 10.682, 7.475], [0.86, 5.274, 7.773], [3.312, 12.997, 7.773], [6.22, 6.739, 8.098], [0.965, 14.462, 8.098], [2.011, 1.221, 8.188], [4.463, 8.944, 8.188], [6.459, 3.982, 8.595], [1.204, 11.705, 8.595], [4.11, 4.926, 8.676], [-1.146, 12.649, 8.676], [0.817, 7.484, 9.17], [3.269, 15.207, 9.17], [4.42, 2.166, 9.217], [-0.836, 9.89, 9.217], [1.962, 3.548, 9.325], [4.414, 11.272, 9.325], [2.243, 5.787, 9.659], [4.695, 13.51, 9.659], [0.08, 1.859, 9.786], [2.531, 9.582, 9.786], [4.093, 7.111, 9.885], [-1.162, 14.834, 9.885], [5.788, 5.578, 10.058], [0.533, 13.301, 10.058], [2.261, 1.57, 10.388], [4.704, 9.298, 10.388], [-1.294, 7.764, 10.601], [1.169, 15.482, 10.6], [0.274, 5.314, 10.624], [2.726, 13.035, 10.632], [5.825, 1.389, 10.824], [0.56, 9.114, 10.826], [6.128, 3.592, 11.154], [0.865, 11.318, 11.155], [3.65, 4.943, 11.241], [-1.611, 12.673, 11.262], [1.984, 7.391, 11.308], [4.427, 15.104, 11.315], [3.948, 2.248, 11.767], [-1.321, 9.971, 11.786], [1.579, 3.169, 11.878], [4.024, 10.893, 11.884], [6.065, 5.896, 12.275], [0.806, 13.632, 12.29], [1.844, 0.405, 12.378], [4.276, 8.16, 12.386], [7.201, 1.872, 12.722], [1.924, 9.602, 12.73], [-0.271, 4.166, 13.017], [2.177, 11.908, 13.022], [5.381, 0.193, 13.126], [0.085, 7.915, 13.051], [1.551, 5.545, 13.066], [4.046, 13.242, 13.08], [3.285, 3.791, 13.284], [-1.986, 11.505, 13.308], [2.305, 7.543, 13.479], [4.803, 15.255, 13.485], [3.914, 5.911, 13.818], [-1.321, 13.617, 13.93], [5.438, 3.67, 13.782], [0.169, 11.392, 13.78], [5.75, 7.404, 13.916], [0.517, 15.157, 13.969], [3.508, 1.852, 14.301], [-1.741, 9.525, 14.357], [1.347, 3.518, 14.41], [3.763, 11.197, 14.423], [-0.747, 5.753, 14.655], [1.764, 13.493, 14.649], [1.347, 0.413, 14.959], [3.771, 8.029, 14.989], [7.872, 2.839, 17.218], [11.614, 0.6, 17.356], [8.292, 7.353, 17.235], [11.92, 5.046, 17.24], [8.516, 11.688, 17.306], [12.231, 9.598, 17.308], [4.76, 13.89, 17.313], [13.071, 2.844, 18.759], [9.015, 0.634, 18.748], [5.687, 7.291, 18.678], [9.357, 5.044, 18.675], [5.986, 11.698, 18.817], [9.682, 9.478, 18.801], [9.946, 13.831, 18.822], [10.47, 2.71, 21.052], [6.467, 0.503, 21.052], [10.77, 7.123, 21.052], [6.767, 4.917, 21.052], [11.07, 11.537, 21.052], [7.067, 9.33, 21.052], [7.367, 13.743, 21.052], [7.902, 2.71, 22.562], [11.605, 0.503, 22.562], [8.201, 7.123, 22.562], [11.905, 4.917, 22.562], [8.501, 11.537, 22.562], [12.205, 9.33, 22.562], [4.798, 13.743, 22.562], [13.04, 2.71, 24.833], [9.036, 0.504, 24.833], [5.632, 7.124, 24.833], [9.336, 4.917, 24.833], [5.932, 11.537, 24.833], [9.636, 9.33, 24.833], [9.936, 13.743, 24.833], [10.47, 2.71, 26.343], [6.467, 0.503, 26.343], [10.77, 7.123, 26.343], [6.767, 4.917, 26.343], [11.07, 11.537, 26.343], [7.067, 9.33, 26.343], [7.367, 13.743, 26.343]]}, "run_times": ["search of a film's placings with PET-MAD (138 atoms): 123 s on 16 vCPUs (AMD EPYC).", "r²SCAN+rVV10 relaxation of a slab, 5 runs (42 to 138 atoms): 45 to 326 s each on 16 vCPUs (AMD EPYC, Intel Xeon).", "r²SCAN+rVV10 levels of a slab (138 atoms): 92 s on 16 vCPUs (AMD EPYC)."]}